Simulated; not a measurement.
{"material": "amorphous Al₆₇Hf₁₇Mg₁₆ oxide", "family": "amorphous high-κ oxides", "design": {"base": "Al", "second": "Hf", "second_percent": 17, "third": "Mg", "third_percent": 16, "fourth": null, "fourth_percent": 0, "nitrogen": 0}, "nominal_atomic_percent": {"Al": 26.75, "Hf": 6.79, "Mg": 6.39, "O": 60.08}, "method": "One cell of this glass, which learned potentials quenched from the melt and DFT then relaxed. One cell's values scatter about the glass's. Springs kept the hot anions from pairing. So fast a quench leaves more disorder than a real glass has, and the composition may really crystallise or unmix. VASP then calculated the cells in r²SCAN+rVV10 at one k-point, without spin. A cell counts as relaxed if no force is over 0.15 eV/Å. A learned potential proposes how the ions follow a strain or a field, and directions in which it slides are pinned. That can leave one cell's modulus a fifth too high. The moduli are Voigt's averages, an upper bound. Neighbours are counted within 1.32 times the cation's usual distance to its three nearest anions, and their means are over the cations. The mean bond length averages each kind of bond's median. The formation energy is from the elements' crystals and molecules, whose runs had their own cutoff and k-meshes, with no correction. The electrons' responses are plain r²SCAN's. The spectrum is of independent electrons on a finer mesh, with the empty bands raised by HSE06's shift. Tauc's line is fitted where α is 30,000 to 200,000 per cm, and no gap is given where it ends well below the cells' lowest transitions. The index is at 633 nm, from ε∞ in a finite field, with that spectrum's dispersion.", "check_against_measurements": {"summary": "Against measurements on dense films and bulk glasses of oxides and oxynitrides, this method's mean error, and its root-mean-square error in a change, were: density 1% low and 5% (45 cases); Young's modulus 18% low and 21% (29 cases); index 1% high and 3% (34 cases); dielectric constant κ 3% low and 37% (76 cases); Tauc gap 13% low and 23% (31 cases, and 1 with no value). Over amorphous materials of all sorts, they were 1% high and 2% for 50 bond lengths, and 1% high and 13% for 53 coordination numbers. No formation energy or thermal conductivity was compared.", "properties": {"density": {"bar": "met", "least_change_taken_as_resolved": "12%"}, "Young's modulus": {"bar": "missed, with an error in a change of 21% (23% among films), against a bar of 11% and 64% for predicting no change", "least_change_taken_as_resolved": "26%"}, "refractive index": {"bar": "missed, with an error in a change of 4.1% among films, against a bar of 3.5% and 19% for predicting no change", "least_change_taken_as_resolved": "7%"}, "dielectric constant κ": {"bar": "missed, with an error in a change of 37% (45% among films), against a bar of 15% and 90% for predicting no change", "least_change_taken_as_resolved": "57%"}, "Tauc gap": {"bar": "missed, with an error in a change of 23%, against a bar of 9% and 39% for predicting no change", "least_change_taken_as_resolved": "26%"}, "mean bond length": {"bar": "missed, with an error in a change of 2.7% among films, against a bar of 2% and 22% for predicting no change", "least_change_taken_as_resolved": "4%"}, "mean coordination number": {"bar": "missed, with an error in a change of 13% (15% among films), against a bar of 10% and 69% for predicting no change", "least_change_taken_as_resolved": "17%"}}}, "atoms_in_the_cell": {"Al": 28, "Hf": 7, "Mg": 6, "O": 62}, "density_g_per_cm3": 4.636, "youngs_modulus_gpa": 163.234, "mean_coordination": 4.927, "mean_bond_length_angstrom": 1.902, "formation_energy_ev_per_atom": -3.293, "static_dielectric_constant": 10.447, "refractive_index": 1.774, "tauc_gap_ev": 5.795, "bulk_modulus_gpa": 130.416, "shear_modulus_gpa": 63.201, "electronic_dielectric_constant": 3.088, "hse06_gap_between_levels_at_gamma_ev": 5.381, "failures": [], "structure_from_the_learned_potential": {"cubic_cell_side_angstrom": 10.4, "positions_angstrom": {"Al": [[2.43, 6.655, 7.316], [8.951, 1.269, 10.196], [4.52, 2.983, 9.171], [4.295, 0.282, 9.402], [4.664, 4.851, 5.842], [10.173, 2.414, 4.547], [2.33, 3.163, 3.711], [7.505, 1.766, 5.131], [4.942, 7.73, 8.946], [1.744, 3.801, 6.251], [4.552, 6.913, 3.712], [3.814, 9.703, 4.661], [2.291, 1.237, 6.567], [1.218, 10.237, 3.142], [8.275, 1.54, 2.552], [1.512, 0.902, 0.309], [5.755, 7.167, 6.328], [1.162, 8.781, 6.151], [1.782, 6.218, 4.282], [6.317, 1.064, 0.633], [7.542, 2.508, 8.147], [1.453, 7.192, 1.83], [4.983, 2.0, 6.405], [9.329, 5.011, 6.56], [1.562, 3.76, 8.91], [9.744, 0.503, 7.312], [6.802, 5.172, 8.008], [8.746, 7.983, 6.733]], "Hf": [[3.53, 5.795, 0.294], [5.73, 3.714, 3.076], [9.333, 8.974, 1.218], [8.851, 6.324, 3.394], [0.173, 3.923, 1.208], [9.339, 6.256, 9.757], [6.716, 6.165, 1.063]], "Mg": [[6.43, 9.085, 3.653], [9.041, 9.848, 4.455], [4.474, 8.647, 1.494], [1.866, 8.486, 9.605], [6.786, 9.84, 7.499], [4.037, 1.173, 2.002]], "O": [[1.817, 5.389, 1.235], [10.313, 0.096, 0.097], [9.904, 8.649, 5.61], [5.94, 2.703, 4.91], [9.149, 2.453, 1.135], [8.478, 2.744, 3.905], [10.369, 3.844, 5.753], [9.215, 5.464, 1.376], [2.132, 0.752, 1.97], [2.807, 7.795, 0.832], [7.998, 0.203, 1.218], [8.716, 9.503, 7.793], [2.907, 7.012, 3.183], [7.111, 8.356, 6.052], [3.363, 6.899, 8.912], [0.112, 4.644, 9.589], [2.601, 10.341, 9.731], [7.442, 5.363, 9.737], [10.075, 0.711, 3.353], [6.521, 2.104, 2.066], [3.846, 3.407, 6.338], [0.705, 3.245, 3.032], [8.821, 6.099, 5.287], [4.81, 5.252, 4.13], [0.661, 8.796, 2.326], [6.748, 1.397, 6.842], [0.249, 7.606, 0.184], [8.183, 4.047, 7.471], [1.701, 7.122, 5.694], [7.184, 5.218, 2.844], [1.689, 2.104, 5.047], [5.957, 3.607, 8.388], [4.27, 1.567, 8.104], [3.852, 2.862, 2.969], [6.301, 5.408, 6.246], [7.396, 0.372, 3.985], [4.829, 8.202, 4.981], [9.272, 1.748, 8.479], [1.642, 5.063, 7.514], [8.443, 8.288, 3.068], [2.042, 9.596, 4.615], [9.174, 6.521, 7.718], [3.896, 0.634, 5.835], [6.204, 6.955, 8.077], [5.24, 10.076, 0.484], [0.435, 6.362, 3.191], [8.055, 7.677, 0.389], [4.649, 1.918, 0.163], [1.031, 0.076, 6.913], [5.043, 9.373, 8.359], [4.043, 6.361, 6.52], [1.508, 8.135, 7.781], [7.204, 1.505, 9.605], [4.546, 9.99, 3.109], [3.277, 4.191, 9.452], [2.299, 4.625, 4.716], [5.75, 7.523, 2.589], [9.203, 1.238, 5.77], [1.318, 2.615, 10.383], [5.202, 7.189, 0.173], [5.086, 4.864, 1.288], [1.699, 2.56, 7.595]]}}, "structure_relaxed_by_dft": {"cubic_cell_side_angstrom": 10.402, "positions_angstrom": {"Al": [[2.433, 6.653, 7.312], [8.953, 1.271, 10.199], [4.53, 2.981, 9.193], [4.299, 0.276, 9.397], [4.663, 4.853, 5.838], [10.171, 2.419, 4.549], [2.323, 3.165, 3.702], [7.504, 1.772, 5.137], [4.935, 7.721, 8.946], [1.752, 3.8, 6.249], [4.548, 6.92, 3.713], [3.816, 9.706, 4.66], [2.277, 1.234, 6.551], [1.212, 10.243, 3.145], [8.281, 1.541, 2.553], [1.511, 0.905, 0.311], [5.758, 7.167, 6.333], [1.165, 8.779, 6.149], [1.777, 6.215, 4.276], [6.319, 1.056, 0.635], [7.547, 2.513, 8.155], [1.454, 7.197, 1.821], [4.978, 2.001, 6.414], [9.338, 5.009, 6.565], [1.559, 3.757, 8.908], [9.747, 0.513, 7.318], [6.808, 5.174, 8.011], [8.753, 7.988, 6.741]], "Hf": [[3.533, 5.786, 0.298], [5.741, 3.722, 3.078], [9.336, 8.978, 1.227], [8.855, 6.327, 3.398], [0.174, 3.925, 1.2], [9.333, 6.255, 9.768], [6.715, 6.17, 1.065]], "Mg": [[6.428, 9.103, 3.622], [9.03, 9.844, 4.459], [4.47, 8.648, 1.482], [1.858, 8.493, 9.611], [6.786, 9.845, 7.517], [4.037, 1.188, 2.012]], "O": [[1.807, 5.395, 1.226], [10.316, 0.102, 0.1], [9.905, 8.653, 5.614], [5.937, 2.707, 4.918], [9.145, 2.456, 1.136], [8.474, 2.748, 3.908], [10.374, 3.838, 5.756], [9.213, 5.459, 1.375], [2.128, 0.762, 1.976], [2.81, 7.794, 0.821], [8.001, 0.202, 1.222], [8.72, 9.511, 7.799], [2.904, 7.011, 3.178], [7.116, 8.352, 6.068], [3.369, 6.869, 8.913], [0.115, 4.651, 9.59], [2.606, 10.343, 9.745], [7.445, 5.371, 9.735], [10.062, 0.706, 3.345], [6.522, 2.1, 2.07], [3.84, 3.41, 6.336], [0.694, 3.25, 3.031], [8.832, 6.093, 5.288], [4.819, 5.259, 4.127], [0.668, 8.8, 2.323], [6.75, 1.401, 6.844], [0.247, 7.607, 0.188], [8.191, 4.049, 7.481], [1.69, 7.116, 5.691], [7.189, 5.228, 2.852], [1.682, 2.105, 5.037], [5.964, 3.614, 8.412], [4.299, 1.57, 8.115], [3.853, 2.877, 2.971], [6.304, 5.402, 6.246], [7.39, 0.377, 3.99], [4.835, 8.213, 4.979], [9.28, 1.757, 8.486], [1.644, 5.061, 7.516], [8.448, 8.297, 3.075], [2.042, 9.602, 4.613], [9.176, 6.523, 7.722], [3.889, 0.64, 5.832], [6.201, 6.945, 8.083], [5.262, 10.054, 0.462], [0.433, 6.368, 3.181], [8.058, 7.682, 0.397], [4.654, 1.905, 0.176], [1.022, 0.074, 6.909], [5.03, 9.363, 8.349], [4.044, 6.371, 6.51], [1.537, 8.146, 7.782], [7.207, 1.496, 9.607], [4.54, 9.991, 3.099], [3.272, 4.173, 9.467], [2.3, 4.624, 4.709], [5.745, 7.524, 2.585], [9.204, 1.241, 5.771], [1.314, 2.618, 10.384], [5.203, 7.181, 0.171], [5.098, 4.854, 1.285], [1.704, 2.555, 7.591]]}}, "run_times": ["melt and quench on the learned potential PET-MAD-S 1.6 (with VASP's single points, to correct its pressure), 6 runs (97 to 103 atoms): 5,726 to 7,707 s each on 4 vCPUs (AMD EPYC).", "r²SCAN+rVV10 relaxation in VASP, 6 runs (97 to 103 atoms): 172 to 342 s each on 16 vCPUs (AMD EPYC, Intel Xeon).", "r²SCAN response to a field in VASP, 4 runs (97 to 103 atoms): 506 to 971 s each on 16 vCPUs (AMD EPYC, Intel Xeon).", "r²SCAN+rVV10 force constants in VASP, 4 runs (97 to 103 atoms): 451 to 520 s each on 16 vCPUs (AMD EPYC, Intel Xeon).", "r²SCAN+rVV10 elastic constants in VASP, 6 runs (97 to 103 atoms): 488 to 909 s each on 16 vCPUs (AMD EPYC, Intel Xeon).", "HSE06 levels in VASP, 4 runs (97 to 103 atoms): 100 to 177 s each on 16 vCPUs (AMD EPYC, Intel Xeon).", "r²SCAN optical spectrum in VASP, 4 runs (97 to 103 atoms): 324 to 539 s each on 16 vCPUs (AMD EPYC, Intel Xeon)."]}